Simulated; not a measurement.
{"formula": "AgCuAl2S4", "space_group": "I-42m", "property": "point defect", "of": {"defect": "Al on Cu's site"}, "method": {"name": "r²SCAN supercell at one k-point, searched from several starting structures in PBEsol, corrected for its size, and set against HSE06's band edges", "program": "VASP 6.6.1, with our DFT code for the band edges and the permittivity, and pydefect 0.10.1 for the correction"}, "notes": ["Charges from +2 to 0 were calculated, in a supercell of 48 atoms whose images lie 10.1 Å apart. There, at one mean-value k-point, away from Γ, VASP relaxed nine defect structures with PBEsol, and then, with r²SCAN, the best at each charge that the defect held. A relaxation stops, often at its first step in the second functional, once it is predicted to gain under 4 meV more in the first or 8 meV in the second, and that gain is counted. One that runs out of steps may have up to 50 meV left. The size correction (after Kumagai and Oba) uses a static permittivity of 7.4 to 7.9 by axis.", "The remaining notes are on the crystal's structure and ground state.", "r²SCAN puts Cu's and Ag's filled d levels too high, so such a compound's gap is typically 0.6 to 1.1 eV too narrow, and can close."], "caution": "Some of these results are doubtful; see the notes after them.", "values": {"host_band_gap_eV": 2.58, "stable_charges": [2, 0], "further_charges_may_be_stable": true, "transition_levels": [{"charges": "+2/0", "above_valence_band_eV": 1.77, "below_conduction_band_eV": 0.8}], "formation_energy_with_fermi_level_at_valence_band_top_eV": {"+2": -0.73, "+1": 1.34, "0": 2.82}, "formation_energy_with_fermi_level_in_mid_gap_eV": 1.85, "growth_for_these_energies": {"favours_the_defect": "most", "chemical_potentials_from_elements_at_0_K_eV": {"Al": -1.65, "Cu": -0.23}, "in_equilibrium_with": ["the phases into which the crystal would decompose, in its place", "elemental Ag", "solid AgAlS₂ from the Materials Project", "solid CuAlS₂ from the Materials Project", "solid CuAl₅S₈ from the Materials Project"]}, "opposite_growth": {"chemical_potentials_from_elements_at_0_K_eV": {"Al": -2.88, "Cu": -0.23}, "in_equilibrium_with": ["the phases into which the crystal would decompose, in its place", "solid CuAlS₂ from the Materials Project", "solid Cu₃AlS₄ from our own calculations"], "adds_to_formation_energy_eV": 1.24}, "capture_of_a_carrier": {"charge_before": 0, "captures": "hole", "zero_phonon_line_eV": 1.48, "relaxation_energy_eV": 0.69, "mean_phonon_energy_meV": 34, "huang_rhys_factor": 20.2, "classical_barrier_to_nonradiative_capture_eV": 0.23, "emission_peak_if_radiative_eV": 0.79, "emission_width_at_300_K_eV": 0.47}}, "structure": {"cell": {"a": 5.307, "c": 11.192}, "sites": [["Ag", "2a", 0, 0, 0], ["Cu", "2b", 0, 0, 0.5], ["Al", "4d", 0, 0.5, 0.25], ["S", "8i", 0.2329, 0.2329, 0.3651]], "relaxed_in": "r²SCAN", "starting_structure": "a calculated one from the Alexandria database"}, "ground_state": {"method": "r²SCAN", "program": "our DFT code", "energy_above_hull_meV_per_atom": 39, "magnetic_order": "none"}, "notes_on_the_results": {"notes": ["Aligned by the mean electrostatic potential, HSE06's valence-band top lies 0.71 eV below r²SCAN's, and its conduction-band bottom 0.04 eV above r²SCAN's, whose gap is 1.82 eV with the supercell's settings. Unless it is said below, a deep level stays put while those edges move, so its depth changes by that edge's shift.", "The level (+2/0) takes more than one electron at once (negative U), and there the charge +1 lies 0.29 eV higher.", "At a charge of +2, it has 4 S at 2.27 Å, where Cu had 4 S at 2.31 Å. At a charge of 0, it has 4 S at 2.30 to 2.56 Å and 1 Ag at 2.47 Å, where Cu had 4 S at 2.31 Å, and lies 0.5 Å off the site, and one Ag atom has moved 1.2 Å towards the defect's site.", "These energies put the crystal 39 meV per atom above its competing phases of other formulas, so it is taken as level with them, which narrows the chemical potentials' range or fixes them.", "At a charge of 0 the defect can capture a hole from the valence-band top, which frees 1.48 eV. The atoms then move, by 4.2 amu^½ Å in mass-weighted distance, and give 0.69 eV to phonons, so the emission peaks at 0.79 eV. Of that relaxation, 0.09 eV is the correction for the cell's size, mostly for the ions' polarisation beyond it. The motion and its forces are only those within the cell. By the forces that set off that motion, the phonons' mean energy is 34 meV, and so the Huang–Rhys factor is 20. That makes the band 0.36 eV wide at half its height in the cold, and 0.47 eV at 300 K. The two states' parabolas cross 0.23 eV up, which is the classical barrier to capture without light. Any error in HSE06's gap passes into these energies. This capture is at the level (+1/0), 1.48 eV above the valence-band top and 1.10 eV below the conduction-band bottom. That isn't among the levels above, since the state at a charge of +1 misses being stable by 0.29 eV where it comes nearest. In that state, with one unpaired electron and 56% of the atoms' spin on one Ag, one Al and one S, it has 4 S at 2.30 to 2.44 Å and 1 Ag at 2.70 Å, where Cu had 4 S at 2.31 Å, and lies 0.4 Å off the site, and one Ag atom has moved 0.9 Å towards the defect's site. Stiff modes rule the phonons' mean energy, so the Huang–Rhys factor is a lower bound. In our tests in GaN, this method's emission peaks were 0.15 to 0.9 eV too low.", "No run was made at a negative charge, since the search stops where PBEsol shows no level of the defect's own for more electrons, so such a state isn't ruled out.", "These further numbers aren't settled. At a charge of +1 the search for a trapped electron found one that is bound by 0.73 eV, but only 23% of it lies on its leading atom. The distortion that traps the electron costs 0.96 eV, so that its light would peak at 0.89 eV.", "With the Fermi level less than 0.36 eV above the valence-band top its energy is below zero, so it would form until it had pushed the Fermi level back.", "Only the nearest neighbours are listed, so longer bonds may be left out. HSE06 often makes so wide a gap too narrow, by a few tenths of an eV or, in the widest, by over 2 eV, so levels may lie further from one edge or both than is given, and one just inside the true gap may be missed. The edges' error also passes into the formation energies of charged states, and of those with a shallow or localised carrier."], "on_the_method": {"known_error": "This sort of defect wasn't checked systematically, but donors' levels deeper than 0.1 eV were 0.4 eV from measured ones on average, and anion vacancies' 0.6 eV; formation energies were 0.5 eV off for Schottky and Frenkel pairs, nearly all in halides, and a like calculation of neutral oxygen vacancies was 0.8 eV off."}}, "run_times": {"this_property": ["Our DFT code, r²SCAN single point (8 atoms, 75 k-points): 5 s on 4 vCPUs (Intel Xeon 6975P-C).", "Our DFT code, HSE06 single point with band energies (8 atoms, 75 k-points, bands at 2 k-points): 33 s on 16 vCPUs (AMD EPYC).", "Our DFT code, r²SCAN single point with band energies (8 atoms, 147 k-points, bands at 4 k-points): 4 s on 4 vCPUs (Intel Xeon 6975P-C).", "Our DFT code, r²SCAN DFPT Γ-point phonons, permittivity and Born charges with their ground state (8 atoms, 5×5×5 k-mesh, further k-points of its own for the field's response): 32 s on 16 vCPUs (AMD EPYC).", "pydefect, finite-size charge corrections, 15 runs: 2 to 5 s each on 4 vCPUs (AMD EPYC), summing to 41 s.", "Its runs, timed or not, include those on the perfect crystal, and any on an element, but not those behind its hull of competing phases."]}}